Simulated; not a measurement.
{"formula": "MnHfSb2O8", "space_group": "Cmmm", "property": "Bader charges", "method": {"name": "r²SCAN+U (U = 1.7 eV on Mn), with Bader's analysis of the density", "program": "our DFT code", "known_error": "In our tests on over 100 crystals, our DFT code's and VASP's mean charges of an element differed by 0.01 e in the median, and by about 0.3 e at most, in perchlorates, where our DFT code's match a calculation with all the electrons."}, "notes": ["A Bader charge is not an oxidation state: in a salt it's usually smaller, and in an alloy it also counts how the atoms share the space.", "Our own script averages the atoms' charges, and gives any maximum of the density on a bond between two like atoms of a non-metal or metalloid to those atoms.", "The values leave out spin–orbit coupling.", "The remaining notes are on the crystal's structure and ground state.", "In our tests on oxides of divalent Mn or Ni, the gap in r²SCAN with a U was mostly too narrow, by up to 1.8 eV.", "r²SCAN+U can choose the wrong magnetic order, or give one to a crystal that really has none."], "values": {"mean_charges_e": {"Mn": 1.6, "Hf": 2.76, "Sb": 3.06, "O": -1.31}, "mean_basin_volumes_Å3": {"Mn": 9.6, "Hf": 9.9, "Sb": 9.3, "O": 13.3}}, "structure": {"cell": {"a": 6.668, "b": 6.902, "c": 6.286}, "sites": [["Mn", "2a", 0, 0, 0], ["Hf", "2d", 0, 0, 0.5], ["Sb", "4l", 0, 0.5, 0.2463], ["O", "4i", 0, 0.3145, 0], ["O", "4j", 0, 0.3108, 0.5], ["O", "8o", 0.2084, 0, 0.261]], "relaxed_in": "r²SCAN+U (U = 1.7 eV on Mn)", "starting_structure": "a calculated one from the Alexandria database"}, "ground_state": {"method": "r²SCAN+U", "program": "our DFT code", "energy_above_hull_meV_per_atom": 29, "magnetic_order": "antiferromagnetic"}, "run_times": {"this_property": ["Our DFT code, r²SCAN+U single point with Bader charges (24 atoms, 128 k-points, spin-polarised): 29 s on 16 vCPUs (AMD EPYC)."]}}